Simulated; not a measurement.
{"formula": "PtCuZn2", "space_group": "I4/mmm", "property": "relaxed structure and formation energy", "method": {"name": "r²SCAN", "program": "our DFT code", "known_error": "On alloys and other crystals with few anions or none in our tests, it missed measured formation enthalpies by 0.05 eV per atom and volumes by 1.5% on average. Its competing phases and elements may have used one too. Put on one zero, their energies agreed within 0.13 meV per atom in nine of ten, but about one magnetic run in fifty ended in another state."}, "notes": ["A learned potential took the relaxation's first steps, and DFT finished it. No distortion of lower symmetry was looked for, except any that an order of spins or orbitals brings, so the crystal may be unstable against one.", "The values with spin–orbit coupling rest on a further run, with no atom moved. All the others leave it out. In our tests on six compounds, our DFT code and VASP differed by 0.01 eV per atom on average in the coupling's effect on the formation energy.", "The hull is built from a list of measured and predicted phases of these elements, in the same method. Most of those were relaxed by a learned potential and then loosely by DFT, which in a few left the potential's cell as it was.", "In our tests the cohesive energies of 22 transition metals missed by 0.4 eV per atom on average, and a compound carries its elements' errors in proportion.", "The states at the Fermi level are averaged over about 0.1 eV.", "The formation energy is relative to fcc Pt, fcc Cu and hcp Zn."], "structure": {"cell": {"a": 3.816, "c": 7.358}, "sites": [["Pt", "2a", 0, 0, 0], ["Cu", "2b", 0, 0, 0.5], ["Zn", "4d", 0, 0.5, 0.25]], "relaxed_in": "r²SCAN", "before_relaxation": {"source": "a calculated one from the Alexandria database", "space_group": "I4/mmm", "cell": {"a": 3.881, "c": 7.4}, "sites": [["Pt", "2a", 0, 0, 0], ["Cu", "2b", 0, 0, 0.5], ["Zn", "4d", 0, 0.5, 0.25]]}}, "values": {"formation_energy_eV_per_atom": -0.401, "energy_above_hull_meV_per_atom": 0, "cohesive_energy_eV_per_atom": 3.53, "band_gap_eV": 0.0, "states_at_fermi_level_per_eV_per_atom": 0.29, "unenhanced_sommerfeld_coefficient_mJ_per_K2_per_mol_of_atoms": 0.69, "density_g_per_cm3": 12.07, "volume_Å3_per_atom": 13.39, "magnetic_order": "none", "formation_energy_with_spin_orbit_eV_per_atom": -0.385, "band_gap_with_spin_orbit_eV": 0.0, "states_at_fermi_level_with_spin_orbit_per_eV_per_atom": 0.29, "dimensions_of_bonding": 3, "is_polar": false, "nearest_neighbours_Å": {"Cu–Zn": 2.65, "Pt–Zn": 2.65}, "neighbours": {"Pt": "8 Zn at 2.65 Å and 4 Cu at 2.70 Å [cuboctahedron]", "Cu": "8 Zn at 2.65 Å and 4 Pt at 2.70 Å [cuboctahedron]", "Zn": "4 Pt at 2.65 Å, 4 Cu at 2.65 Å and 4 Zn at 2.70 Å [cuboctahedron]"}, "shortest_distances_of_other_pairs_Å": {"Pt–Pt": 3.82, "Cu–Cu": 3.82}, "lowest_mixture_of_other_formulas": [{"formula": "Pt7Zn12", "space_group": "Pbam", "share_of_atoms": 0.655, "formation_energy_eV_per_atom": -0.542, "structure_is_from": "the Materials Project"}, {"formula": "Cu3Zn", "space_group": "Pm-3m", "share_of_atoms": 0.31, "formation_energy_eV_per_atom": -0.076, "structure_is_by_analogy": true}, {"formula": "PtCu2Zn", "space_group": "P4/mmm", "share_of_atoms": 0.035, "formation_energy_eV_per_atom": -0.333, "structure_is_by_analogy": true}], "energy_above_that_mixture_meV_per_atom": -11}, "notes_on_the_results": {"notes": ["Another structure of this formula, one from OQMD in space group Pmmn, lies 4 meV per atom above the crystal, which counts as a tie, and has nearly the same volume.", "The relaxed crystal is itself among the listed phases, one from Alexandria.", "No lower state came from starting with parallel spins."]}, "run_times": {"relaxation_and_ground_state": ["The learned potential PET-MAD, first guess at the structure, which DFT may not use (4 atoms): 15 s on 4 vCPUs (AMD EPYC).", "Our DFT code, r²SCAN single point, 4 runs (4 atoms): from 7 s (200 k-points, spin-polarised) to 10 s (600 k-points, spin-polarised, light settings) on 4 vCPUs, summing to 33 s.", "Our DFT code, r²SCAN relaxation (4 atoms, 800 k-points, 6 steps): 13 s on 4 vCPUs (AMD EPYC).", "Our DFT code, r²SCAN relaxation (4 atoms, 3,888 k-points, 6 steps): 7 s on 16 vCPUs (AMD EPYC).", "Our DFT code, r²SCAN single point with band energies (4 atoms, 800 k-points, bands at 336 k-points): 16 s on 4 vCPUs (AMD EPYC).", "Our DFT code, r²SCAN single point with density of states (4 atoms, 15×15×15 k-mesh): 21 s on 4 vCPUs (Intel Xeon).", "Our DFT code, r²SCAN+SOC single point with density of states (4 atoms, 15×15×15 k-mesh): 22 s on 16 vCPUs (AMD EPYC).", "Together these used 14 vCPU-minutes."]}}